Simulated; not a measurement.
{"formula": "V2AlC", "space_group": "P6_3/mmc", "property": "the elastic constants, and the bulk, shear and Young's moduli", "method": {"name": "small strains, starting from the crystal as relaxed in revPBE+D3", "program": "our DFT code", "run_in": "revPBE+D3", "as_run": ["Our DFT code strained the relaxed crystal, in revPBE+D3."], "in_general": "The cell is strained slightly along each independent direction, its atoms are relaxed, and the elastic constants are read from the stresses, in the ground state's own method and magnetic order. The moduli are Hill's means for a dense polycrystal at 0 K. They say how a perfect crystal gives at first, and nothing of when it yields or breaks. Our DFT code, VASP or ABINIT gives the forces and stresses, and our own scripts fit the constants to them. Outside our DFT code they also relax the atoms, and they correct VASP's stress for its cutoff."}, "notes": ["Our DFT code strained the relaxed crystal, in revPBE+D3."], "values": {"bulk_modulus_in_GPa": 197, "shear_modulus_in_GPa": 150, "Young's_modulus_in_GPa": 359}, "structure": {"cell": {"a": 2.848, "c": 12.92}, "sites": [["V", "4f", "1/3", "2/3", 0.5871], ["Al", "2c", "1/3", "2/3", 0.25], ["C", "2a", 0, 0, 0]], "relaxed_in": "revPBE+D3", "starting_structure": "a calculated one from the Materials Project"}, "notes_on_the_results": {"notes": ["Elastic constants in GPa (atoms relaxed under strains of about 2%, x along a and y in the plane of a and b): C₁₁ = 373, C₁₂ = 89.0, C₁₃ = 120, C₃₃ = 369, C₄₄ = 178.", "A polycrystal, by Hill's mean: bulk modulus 197 GPa, shear modulus 150 GPa, Young's modulus 359 GPa, Poisson's ratio 0.20."]}, "run_times": {"this_calculation": ["Our DFT code, revPBE+D3 relaxation in a fixed cell for the elastic constants, 4 runs (8 atoms, 3,456 k-points): from 6 s (3 steps) to 48 s (4 steps) on 16 vCPUs, summing to 1.8 min."]}}